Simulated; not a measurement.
{"formula": "Co5RuAl6", "space_group": "Cmmm", "property": "Mössbauer parameters", "of": {"nucleus": "99Ru"}, "method": {"name": "r²SCAN", "program": "dft", "known_error": "In our tests its isomer shifts missed 11 measured ones by 0.06 mm/s on average, of a range of 1.9."}, "notes": ["The parameters are for atoms at rest. Velocities are for the γ ray of 89.4 keV. The coupling is eQVzz, for the excited level's tabulated quadrupole moment Q of +231 mb (Stone, IAEA, INDC(NDS)-0833, 2021).", "The hyperfine field rests on the calculated magnetic order, leaves out its orbital and dipolar parts, which can be as large, and isn't given as a value. In our tests on two oxides, with parallel spins, it was 0.9 and 2.9 times the measured one.", "The isomer shift is against Ru metal, from the density at the nucleus by a straight line that is fitted to the measured shifts of 11 sites. Four of those are complex ions, which we calculated in salts of our own choice. We haven't compared this nucleus's calculated couplings with measured ones.", "The gradients are those of the magnetic state, whose order, uneven filling of the orbitals or slight distortion can give a site a gradient or an asymmetry that the structure's symmetry forbids."], "caution": "The crystal's structure or ground state is in some doubt; see the notes after the results.", "structure": {"cell": {"a": 4.027, "b": 12.085, "c": 5.762}, "sites": [["Co", "2a", 0, 0, 0], ["Co", "4i", 0, 0.3324, 0], ["Co", "4j", 0, 0.331, 0.5], ["Ru", "2d", 0, 0, 0.5], ["Al", "4l", 0, 0.5, 0.2453], ["Al", "8n", 0, 0.1685, 0.249]], "relaxed_in": "r²SCAN", "starting_structure": "a calculated one from the Alexandria database"}, "values": {"sites": {"Ru": {"isomer_shift_mm_per_s": -0.3, "quadrupole_coupling_mm_per_s": -0.09, "Vzz_1e21_V_per_m2": -1.11, "asymmetry": 0.51, "Vzz_axis": "along b", "contact_hyperfine_field_T": null}}}, "ground_state": {"method": "r²SCAN", "program": "dft", "energy_above_hull_meV_per_atom": 0, "magnetic_order": "antiferromagnetic", "kind_of_order_is_decided_in_this_method": false}, "notes_on_the_results": {"notes": ["At Ru the calculation gives a contact hyperfine field of zero.", "By Löwdin's projections, Ru's d orbitals hold 7.75 electrons, and dxy + dx²−y² − (dxz + dyz)/2 − dz² is −0.02, with z along the axis of Vzz. These counts move charge from anions to cations, so they compare only between sites with like neighbours, and to about 0.03 electron. A positive imbalance makes Vzz more positive, but uneven p orbitals, which aren't counted, often outweigh it.", "The remaining notes are on the crystal's structure and ground state.", "The magnetic order is undecided, since the lowest states are too close to rank with confidence. DFT often gives a metal weak moments that the real one lacks, so this one's may not be real."]}, "run_times": {"this_property": ["r²SCAN single point with electric field gradients, 2 runs (12 atoms, spin-polarised): 68 s (576 k-points) and 2.3 min (1,344 k-points) on 16 vCPUs (AMD EPYC).", "r²SCAN single point (12 atoms, 576 k-points, spin-polarised): 76 s on 16 vCPUs (AMD EPYC).", "Together these used 75 vCPU-minutes."]}}